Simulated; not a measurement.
{"formula": "KInF3", "space_group": "C2/m", "property": "spin–orbit splittings at the band edges", "method": {"name": "r²SCAN with spin–orbit coupling", "program": "dft", "known_error": "In our tests on 11 semiconductors with no atom heavier than tellurium, r²SCAN's split-off energies were typically 5% under the measured ones (in Carrier and Wei, arXiv:cond-mat/0403409), while its gaps are usually too narrow, and its spin splittings have had only one test against measurement (Sakano et al., arXiv:1205.3005)."}, "notes": ["The bands, and so the gap, were made self-consistent with spin–orbit coupling, with no atom moved.", "The crystal has an inversion, which with time reversal keeps every level twofold, so no band's spins are split.", "Coordinates of k are in the reciprocal axes of the conventional cell.", "The remaining notes are on the crystal's structure and ground state.", "The gap of a halide in r²SCAN is typically 25 to 35% too narrow, by our tests."], "values": {"r²SCAN_gap_without_the_coupling_eV": 3.19, "r²SCAN_gap_with_the_coupling_eV": 3.19, "valence_top_at": "near k = (0.17, 0.5, 0)", "conduction_bottom_at": "zone-boundary point k = (0, 0, 0.5)", "valence_spin_splitting_meV": 0, "valence_spin_splitting_coefficient_α_eV_Å": 0, "conduction_spin_splitting_meV": 0, "conduction_spin_splitting_coefficient_α_eV_Å": 0}, "structure": {"cell": {"a": 15.802, "b": 4.309, "c": 5.461, "beta": 96.04}, "sites": [["K", "4i", 0.1603, 0, 0.2985], ["In", "4i", 0.449, 0, 0.283], ["F", "4i", 0.0713, 0, 0.7805], ["F", "4i", 0.3226, 0, 0.373], ["F", "4i", 0.4183, 0, 0.9027]], "relaxed_in": "r²SCAN", "starting_structure": "a calculated one from the Alexandria database"}, "ground_state": {"method": "r²SCAN", "program": "dft", "energy_above_hull_meV_per_atom": 23, "magnetic_order": "none"}, "notes_on_the_results": {"notes": ["Without the coupling, neither edge is a threefold level that lies clear of the other bands, so no split-off energy is given."]}, "run_times": {"this_property": ["r²SCAN+SOC single point with band energies (10 atoms, 64 k-points, with a search for the band edges over many further k-points): 8 s on 16 vCPUs (AMD EPYC)."]}}